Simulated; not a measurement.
{"formula": "FrGdZnTe3", "space_group": "Cmcm", "property": "Mössbauer parameters", "of": {"nucleus": "155Gd"}, "method": {"name": "r²SCAN+rVV10", "program": "dft", "known_error": "In our tests its isomer shifts missed 17 measured ones by 0.02 mm/s on average, of a range of 0.7."}, "notes": ["The parameters are for atoms at rest. Velocities are for the γ ray of 86.5 keV. The coupling is eQVzz, for the ground level's tabulated quadrupole moment Q of +1270 mb (Stone, IAEA, INDC(NDS)-0833, 2021).", "The isomer shift is against a source in SmPd₃, from the density at the nucleus by a straight line that is fitted to the measured shifts of 17 sites. Thirteen of those sites are in closely related silicides, and none is in an oxide. In our tests on three metals, Vzz was 0.4 to 1.6 times the measured one.", "Spin–orbit coupling is left out, which can move the gradients at and beside Gd and Te. In our tests it moved some heavy elements' by next to nothing, and Bi's in Bi₂Se₃ by over half.", "The gradients are those of the magnetic state, whose order, uneven filling of the orbitals or slight distortion can give a site a gradient or an asymmetry that the structure's symmetry forbids.", "The remaining notes are on the crystal's structure and ground state.", "Nearly all the compounds of Fr from which the hull is built are copies of like elements' compounds, so a missing competing phase is likelier than usual.", "The gap in r²SCAN+rVV10 is typically 20 to 30% too narrow, by our tests.", "With spin–orbit coupling a gap in r²SCAN+rVV10 is usually too narrow, so it needn't be nearer the real one than the gap without.", "r²SCAN+rVV10 can choose the wrong magnetic order, or give one to a crystal that really has none."], "caution": "The crystal's structure or ground state is in some doubt; see the notes after the results.", "values": {"sites": {"Gd": {"isomer_shift_mm_per_s": 0.54, "quadrupole_coupling_mm_per_s": 2.23, "Vzz_1e21_V_per_m2": 5.07, "asymmetry": 0.23, "Vzz_axis": "towards a neighbouring Te"}}}, "structure": {"cell": {"a": 4.414, "b": 17.065, "c": 11.725}, "sites": [["Fr", "4c", 0, 0.2572, 0.25], ["Gd", "4a", 0, 0, 0], ["Zn", "4c", 0, 0.5403, 0.25], ["Te", "4c", 0, 0.944, 0.25], ["Te", "8f", 0, 0.3785, 0.5586]], "relaxed_in": "r²SCAN+rVV10", "starting_structure": "a guess, made by putting other elements into another crystal's structure, with its cell estimated from like compounds, by learned potentials and a fit to DFT's volumes"}, "ground_state": {"method": "r²SCAN+rVV10", "program": "dft", "energy_above_hull_meV_per_atom": 0, "magnetic_order": "antiferromagnetic"}, "notes_on_the_results": {"notes": ["No hyperfine field is given, since in our tests at Eu and Gd its contact part was 3 to 8 times the whole measured field.", "The remaining notes are on the crystal's structure and ground state.", "The ground state's band edges weren't searched for again with spin–orbit coupling, so its gap with that may be too wide."]}, "run_times": {"this_property": ["r²SCAN+rVV10 single point with electric field gradients (24 atoms, 72 k-points, spin-polarised): 3.5 min on 16 vCPUs (Intel Xeon)."]}}